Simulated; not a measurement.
{"formula": "TbReB4", "space_group": "Pbam", "property": "electric field gradients and quadrupole couplings", "method": {"name": "r²SCAN", "program": "our DFT code", "known_error": "In our tests on 74 crystals, 83 quadrupole couplings of various elements lay typically 10% from the measured ones, and within 25% four times in five, though small ones can be far off."}, "notes": ["The gradients are for atoms at rest. Vzz is the tensor's principal value of largest size. A coupling is the size of eQVzz/h, for the isotope's tabulated quadrupole moment Q (Stone, IAEA, INDC(NDS)-0833, 2021). A site's number counts its element's sites in the structure's order. The gradients are calculated with harder PAW data than usual, which can change the gradients at elements other than Re by about a tenth.", "Spin–orbit coupling is left out, which can move the gradients at and beside Re. In our tests it moved some heavy elements' by next to nothing, and Bi's in Bi₂Se₃ by over half.", "In our tests on five metals of lanthanides with 4f in the core, each relaxed in both codes, our DFT code's and VASP's gradients at atoms other than the lanthanide and Pt differed by up to a quarter, and small ones and their asymmetries by more.", "Any hyperfine field from the 4f moments of Tb is left out.", "The remaining notes are on the crystal's structure and ground state.", "Tb is calculated as trivalent, with its 4f electrons held in the core, so their moment and levels are left out. Its PAW file is pslibrary's, regenerated with an added f projector that was set by agreement with VASP.", "The ground state's values with spin–orbit coupling are our DFT code's without it, plus the changes that VASP finds in r²SCAN, since our DFT code can't add it with our PAW files that hold 4f electrons in the core."], "caution": "Some of these results are doubtful; see the notes after them.", "structure": {"cell": {"a": 5.972, "b": 11.553, "c": 3.616}, "sites": [["Tb", "4g", 0.1258, 0.1503, 0], ["Re", "4g", 0.1319, 0.4134, 0], ["B", "4h", 0.0234, 0.6916, 0.5], ["B", "4h", 0.1136, 0.5471, 0.5], ["B", "4h", 0.1375, 0.9685, 0.5], ["B", "4h", 0.214, 0.8156, 0.5]], "relaxed_in": "r²SCAN", "starting_structure": "a calculated one from the Materials Project"}, "values": {"sites": {"Tb": {"Vzz_1e21_V_per_m2": null}, "Re": {"Vzz_1e21_V_per_m2": 9.37, "asymmetry": 0.49, "Vzz_axis": "at 87° to its shortest bond (to B)", "isotope": "187Re", "quadrupole_coupling_size_MHz": 439, "highest_NQR_line_MHz": 126}, "B1": {"Vzz_1e21_V_per_m2": -0.71, "asymmetry": 0.53, "isotope": "11B", "quadrupole_coupling_size_MHz": 0.701, "highest_NQR_line_MHz": 0.367}, "B2": {"Vzz_1e21_V_per_m2": 0.74, "asymmetry": 0.45, "isotope": "11B", "quadrupole_coupling_size_MHz": 0.724, "highest_NQR_line_MHz": 0.374}, "B3": {"Vzz_1e21_V_per_m2": -0.77, "asymmetry": 0.82, "isotope": "11B", "quadrupole_coupling_size_MHz": 0.756, "highest_NQR_line_MHz": 0.418}, "B4": {"Vzz_1e21_V_per_m2": -0.59, "asymmetry": 0.9, "isotope": "11B", "quadrupole_coupling_size_MHz": 0.576, "highest_NQR_line_MHz": 0.325}}}, "ground_state": {"method": "r²SCAN", "program": "our DFT code", "energy_above_hull_meV_per_atom": 0, "magnetic_order_without_4f_moments": "none"}, "notes_on_the_results": {"notes": ["In 10²¹ V/m², Vzz comes out as −6.97 (asymmetry 0.84) at Tb. That isn't given as a value, since the 4f electrons are frozen as a round shell, which leaves out their own gradient.", "By Löwdin's projections, Re's d orbitals hold 5.78 electrons, and dxy + dx²−y² − (dxz + dyz)/2 − dz² is −0.09, with z along the axis of Vzz. These counts move charge from anions to cations, so they compare only between sites with like neighbours, and to about 0.03 electron. A positive imbalance makes Vzz more positive, but uneven p orbitals, which aren't counted, often outweigh it.", "At B1, B2, B3 and B4, a coarser mesh of k-points may change the gradient by up to a quarter, or by 0.04 × 10²¹ V/m² where it is small.", "Where the asymmetry is near 1, Vzz's sign and axis say little."]}, "run_times": {"this_property": ["Our DFT code, r²SCAN single point with electric field gradients, 2 runs (24 atoms, 800 eV cutoff): 36 s (360 k-points) and 67 s (728 k-points) on 16 vCPUs (AMD EPYC).", "Our DFT code, r²SCAN single point (24 atoms, 360 k-points): 22 s on 16 vCPUs (AMD EPYC).", "Together these used 33 vCPU-minutes."]}}